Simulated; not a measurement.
{"formula": "Ag6GaAl", "space_group": "R-3", "property": "electric field gradients and quadrupole couplings", "method": {"name": "r²SCAN", "program": "dft", "known_error": "In our tests on 74 crystals, 83 quadrupole couplings of various elements lay typically 10% from the measured ones, and within 25% four times in five, though small ones can be far off."}, "notes": ["The gradients are for atoms at rest. Vzz is the tensor's principal value of largest size. A coupling is the size of eQVzz/h, for the isotope's tabulated quadrupole moment Q (Stone, IAEA, INDC(NDS)-0833, 2021)."], "caution": "Some of these results are doubtful; see the notes after them.", "structure": {"cell": {"a": 7.498, "c": 8.643}, "sites": [["Ag", "18f", 0.0007, 0.3059, 0.2508], ["Ga", "3a", 0, 0, 0], ["Al", "3b", 0, 0, 0.5]], "relaxed_in": "r²SCAN", "starting_structure": "a calculated one from the Alexandria database"}, "values": {"sites": {"Ag": {"Vzz_1e21_V_per_m2": 3.61, "asymmetry": 0.73}, "Ga": {"Vzz_1e21_V_per_m2": 8.07, "asymmetry": 0.0, "isotope": "69Ga", "quadrupole_coupling_size_MHz": 33.4, "highest_NQR_line_MHz": 16.7}, "Al": {"Vzz_1e21_V_per_m2": 2.72, "asymmetry": 0.0, "Vzz_axis": "along c", "isotope": "27Al", "quadrupole_coupling_size_MHz": 9.62, "highest_NQR_line_MHz": 2.89}}}, "ground_state": {"method": "r²SCAN", "program": "dft", "energy_above_hull_meV_per_atom": 79, "magnetic_order": "none"}, "notes_on_the_results": {"notes": ["By Löwdin's projections, Al's p orbital along the axis of Vzz holds 0.77 electrons, and the two across it 0.94 each on average. These counts move charge from anions to cations, so they compare only between sites with like neighbours, and to about 0.03 electron. In our tests an imbalance of under 0.2 electron followed the gradient poorly.", "At Ag and Ga, a coarser mesh of k-points may change the gradient by up to a quarter, or by 0.04 × 10²¹ V/m² where it is small."]}, "run_times": {"this_property": ["r²SCAN single point with electric field gradients, 2 runs (8 atoms): 21 s (1,458 k-points) and 34 s (3,456 k-points) on 16 vCPUs (Intel Xeon).", "r²SCAN single point (8 atoms, 648 k-points): 37 s on 4 vCPUs (Intel Xeon).", "Together these used 17 vCPU-minutes."]}}